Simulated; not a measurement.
{"formula": "C16H20Mo6N6NiO22", "space_group": "P-1", "property": "effective masses", "method": {"name": "r²SCAN+rVV10 without spin–orbit coupling or phonons, as the bare bands' conductivity masses, averaged over each edge's carriers at 300 K", "program": "The DFT code and BoltzTraP2 26.3.1", "known_error": "We have no test on magnets or on bands as narrow as its holes', whose masses depend strongly on the functional, and whose real carriers often hop as small polarons."}, "notes": ["A carrier's mass is the harmonic mean over directions.", "The distance to the next band is the least at one k-point, among the states within 0.1 eV of the edge.", "A density-of-states mass is that of one band with both spins which would hold as many carriers.", "The moments are held in their order, which a real crystal may have lost at 300 K. Another order, even of nearly the same energy, can halve or double a heavy mass.", "Values are capped at 50 mₑ. A heavier mass is only rough, and the interpolation's noise can make it far too light.", "Coordinates of k are in the reciprocal axes of the conventional cell.", "The remaining notes are on the crystal's structure and ground state.", "Without a U, the gap in r²SCAN+rVV10 of a compound with moments on an open d shell can be several times too narrow.", "r²SCAN+rVV10 can choose the wrong magnetic order, or give one to a crystal that really has none."], "caution": "Some of these results are doubtful; see the notes after them.", "values": {"electron_mass_mₑ": 2.4, "electron_masses_by_direction_mₑ": {"along a": 0.86, "at 3° from c": 13, "normal to the ac plane": "over 50"}, "electron_mass_within_layers_mₑ": 1.6, "electron_density_of_states_mass_mₑ": 4.7, "effective_density_of_conduction_states_at_300_K_per_cm3": 2.6e+20, "conduction_bottom_at": "zone-boundary point k = (0.5, −0.5, 0.5)", "distance_to_the_next_conduction_band_of_its_spin_eV": 0.0, "distance_to_the_conduction_bottom_of_the_other_spin_eV": 0.01, "hole_mass_mₑ": 9.8, "hole_masses_by_direction_mₑ": {"along b": 3.4, "at 8° from the normal to the bc plane": "over 50", "at 3° from the normal to the ab plane": "over 50"}, "hole_mass_within_layers_mₑ": 44, "hole_density_of_states_mass_mₑ": 6.7, "effective_density_of_valence_states_at_300_K_per_cm3": 4.3e+20, "valence_top_at": "zone-boundary point k = (0.5, −0.5, 0)", "distance_to_the_next_valence_band_of_its_spin_eV": 0.09, "distance_to_the_valence_top_of_the_other_spin_eV": 0.06}, "structure": {"cell": {"a": 7.587, "b": 9.98, "c": 10.131, "alpha": 106.48, "beta": 92.34, "gamma": 99.36}, "sites": [["Ni", "1a", 0, 0, 0], ["Mo", "2i", -0.0041, 0.0952, 0.3793], ["Mo", "2i", 0.3049, 0.1949, 0.6426], ["Mo", "2i", 0.5059, 0.9257, 0.6427], ["C", "2i", 0.1597, 0.725, 0.8866], ["C", "2i", 0.1673, 0.6089, 0.3016], ["C", "2i", 0.1832, 0.6451, 0.0681], ["C", "2i", 0.2189, 0.6181, 0.9302], ["C", "2i", 0.2143, 0.5388, 0.3927], ["C", "2i", 0.2225, 0.5723, 0.1677], ["C", "2i", 0.3217, 0.4628, 0.1305], ["C", "2i", 0.368, 0.3984, 0.2266], ["O", "2i", -0.0013, 0.7279, 0.5901], ["O", "2i", 0.0077, 0.0325, 0.2014], ["O", "2i", 0.047, 0.1256, 0.5974], ["O", "2i", 0.2541, 0.9598, 0.6194], ["O", "2i", 0.2578, 0.088, 0.4086], ["O", "2i", 0.2603, 0.1055, 0.0199], ["O", "2i", 0.3181, 0.2372, 0.8203], ["O", "2i", 0.3338, 0.3545, 0.6057], ["O", "2i", 0.4251, 0.7515, 0.6283], ["O", "2i", 0.451, 0.9935, 0.1829], ["O", "2i", 0.4805, 0.8732, 0.4055], ["N", "2i", 0.0912, 0.8121, 0.9895], ["N", "2i", 0.1049, 0.7616, 0.0979], ["N", "2i", 0.3147, 0.438, 0.3542], ["H", "2i", 0.0662, 0.816, 0.1896], ["H", "2i", 0.0893, 0.6918, 0.3369], ["H", "2i", 0.1622, 0.742, 0.7863], ["H", "2i", 0.1757, 0.5616, 0.4968], ["H", "2i", 0.2762, 0.5314, 0.8689], ["H", "2i", 0.2999, 0.1364, 0.9407], ["H", "2i", 0.3471, 0.0547, 0.0483], ["H", "2i", 0.3485, 0.3896, 0.4261], ["H", "2i", 0.3625, 0.4263, 0.0272], ["H", "2i", 0.4475, 0.3158, 0.2063]], "relaxed_in": "r²SCAN+rVV10", "starting_structure": "a measured one from the Crystallography Open Database"}, "ground_state": {"method": "r²SCAN+rVV10", "program": "dft", "energy_above_hull_meV_per_atom": 152, "magnetic_order": "ferromagnetic", "kind_of_order_is_decided_in_this_method": false}, "notes_on_the_results": {"notes": ["Electrons, whose edge lies at the zone-boundary point k = (0.5, −0.5, 0.5): 0.86 mₑ along a, 13.1 at 3° from c and 3500 normal to the ac plane, with a harmonic mean of 2.43. Within the layers the mass runs from 0.86 mₑ along a to 13.1 at 3° from c, with a harmonic mean of 1.62. Their density-of-states mass, that of one band with both spins which would hold as many carriers as all their valleys do, is 4.71 mₑ. At the edge's own wavevector, the next band of its spin lies 0.11 eV higher. Among the states within 0.1 eV of the edge, that vertical distance falls to zero. The other spin's edge lies about 0.01 eV higher.", "Holes, whose edge lies at the zone-boundary point k = (0.5, −0.5, 0): 3.37 mₑ along b, 150 at 8° from the normal to the bc plane and 240 at 3° from the normal to the ab plane, with a harmonic mean of 9.76. Within the layers the mass runs from 25.0 mₑ at 2° from [101] to 170 at 18° from [10−1], with a harmonic mean of 43.6, or 33.4 with the heavier counted as 50. Their density-of-states mass, that of one band with both spins which would hold as many carriers as all their valleys do, is 6.69 mₑ. At the edge's own wavevector, the next band of its spin lies 0.18 eV lower. Among the states within 0.1 eV of the edge, that vertical distance falls to about 0.09 eV. The other spin's edge lies about 0.06 eV lower.", "HSE06 puts the valence top at zone-boundary point k = (0.5, −0.5, 0.5), so the holes' masses may differ from these.", "The remaining notes are on the crystal's structure and ground state.", "The magnetic order is undecided, since the lowest states are too close to rank with confidence. The spins lie 7.6 Å or more apart and hardly couple, so they would be paramagnetic at all but the lowest temperatures."]}, "run_times": {"this_property": ["r²SCAN+rVV10 single point with band energies, 9 runs (71 atoms, 72 k-points, spin-polarised): from 39 s (bands at 1 k-point) to 3.5 min (bands at 146 k-points) on 16 vCPUs (AMD EPYC), summing to 22 min.", "BoltzTraP2, band interpolation and Boltzmann transport (71 atoms, 16 bands, 564 irreducible k-points): 10 s on 4 vCPUs (AMD EPYC).", "Together these used 5.7 vCPU-hours."]}}